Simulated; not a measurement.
{"formula": "Ba2Pd6AlP", "space_group": "R-3m", "property": "Bader charges", "method": {"name": "r²SCAN, with Bader's analysis of the density", "program": "our DFT code", "known_error": "In our tests on over 100 crystals, our DFT code's and VASP's mean charges of an element differed by 0.01 e in the median, and by about 0.3 e at most, in perchlorates, where our DFT code's match a calculation with all the electrons."}, "notes": ["A Bader charge is not an oxidation state: in a salt it's usually smaller, and in an alloy it also counts how the atoms share the space.", "Our own script averages the atoms' charges, and gives any maximum of the density on a bond between two like atoms of a non-metal or metalloid to those atoms.", "Electrons between the atoms, as in an electride, count as an atom's unless the density has a maximum there."], "caution": "The crystal's structure or ground state is in some doubt; see the notes after the results.", "structure": {"cell": {"a": 6.525, "c": 17.218}, "sites": [["Ba", "6c", 0, 0, 0.2841], ["Pd", "18h", 0.1398, 0.8602, 0.1138], ["Al", "3a", 0, 0, 0], ["P", "3b", 0, 0, 0.5]], "relaxed_in": "r²SCAN", "starting_structure": "a calculated one from the Alexandria database"}, "values": {"mean_charges_e": {"Ba": 1.33, "Pd": -0.68, "Al": 1.74, "P": -0.32}, "mean_basin_volumes_Å3": {"Ba": 26.1, "Pd": 22.5, "Al": 8.1, "P": 16.1}}, "ground_state": {"method": "r²SCAN", "program": "our DFT code", "energy_above_hull_meV_per_atom": 40, "magnetic_order": "none"}, "notes_on_the_results": {"notes": ["The remaining notes are on the crystal's structure and ground state.", "The ground state's bands, in r²SCAN, touch or overlap only slightly, and that functional can close a real gap."]}, "run_times": {"this_property": ["Our DFT code, r²SCAN single point with Bader charges (10 atoms, 432 k-points): 31 s on 4 vCPUs (AMD EPYC)."]}}